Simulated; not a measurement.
{"formula": "DyCo(CN)6·4H2O", "space_group": "Cmcm", "property": "phonon spectrum", "method": {"name": "harmonic phonons by finite displacements in r²SCAN+rVV10", "program": "Our DFT code for the forces and phonopy 4.13 for the interpolation, with our own scripts for the force constants and sums", "known_error": "In our tests of r²SCAN on insulators without moments, the highest optical frequency at Γ, without any longitudinal shift, was typically 1.3% from the measured one (91 crystals) and the entropy at 298 K 1.2% (62), with nine in ten within about 6 and 4%, but one soft polar mode was 30% too low."}, "notes": ["The force constants are from frozen waves at 6 distinct wavevectors, on a superlattice that is at least 14 Å across.", "The LO–TO splitting is from Born charges and ε∞ found by perturbation theory in our DFT code with r²SCAN.", "The optical frequencies at Γ are without the shift of the longitudinal modes.", "The sums over the modes are given whether or not the crystal survives to each temperature, and leave out anharmonicity and thermal expansion.", "The sums also lack the part of the 4f electrons that are held in the core.", "An instability between the calculated wavevectors could be missed, as could a weak one to a uniform strain.", "The Debye temperature is that of a Debye spectrum with the same mean frequency, and can lie far from the usual one, which rests on the sound waves.", "The dispersion's lines are in the reciprocal axes of the conventional cell, and run from Γ up to the wave that doubles the primitive cell. A point with * is interpolated, which is least sure for the lowest branches, and can make a real mode imaginary. At ζ = 0 the longitudinal modes have their shift for that direction. Only the lowest and the highest modes are listed, and … stands for the rest.", "Wavevectors q are in the reciprocal axes of the conventional cell. After ≡ comes the shortest equivalent one.", "Our tests of these vibrations against measurement had no crystal with a partly filled 4f shell in the core.", "The remaining notes are on the crystal's structure and ground state.", "Dy is calculated as trivalent, with its 4f electrons held in the core, so their moment and levels are left out. Its PAW file is pslibrary's, regenerated with an added f projector that was set by agreement with VASP.", "The gap in r²SCAN+rVV10 is usually too narrow, but the 4f levels that are left out, above all Pr's and Tb's, can really lie inside a wide gap, and make the real one narrower still.", "r²SCAN puts the magnetic metals Cr, Fe and Co too low in energy beside many of their compounds, so this crystal's energy above the hull may be too high."], "structure": {"cell": {"a": 7.26, "b": 12.423, "c": 13.37}, "sites": [["Dy", "4c", 0, 0.3237, 0.25], ["Co", "4a", 0, 0, 0], ["C", "8f", 0, 0.1366, 0.0564], ["C", "16h", 0.1827, 0.0443, 0.5887], ["O", "8f", 0, 0.345, 0.6014], ["O", "8g", 0.2456, 0.7114, 0.25], ["N", "8f", 0, 0.222, 0.0917], ["N", "16h", 0.2009, 0.4263, 0.1414], ["H", "8f", 0, 0.3143, 0.5344], ["H", "8f", 0, 0.4224, 0.5934], ["H", "16h", 0.1716, 0.306, 0.691]], "relaxed_in": "r²SCAN+rVV10", "starting_structure": "a measured one from the Crystallography Open Database"}, "values": {"has_imaginary_modes": false, "highest_frequency_cm-1": 3752, "optical_frequencies_at_gamma_cm-1": [47, 52, 54, 72, 74, 76, 81, 87, 95, 104, 113, 115, 118, 124, 126, 129, 129, 134, 135, 136, 140, 142, 142, 142, 150, 153, 155, 156, 165, 166, 169, 172, 181, 190, 193, 202, 204, 211, 211, 214, 218, 218, 233, 234, 237, 238, 249, 256, 258, 261, 265, 297, 308, 315, 319, 342, 348, 351, 355, 357, 361, 362, 363, 391, 391, 398, 399, 404, 417, 419, 422, 460, 461, 463, 466, 467, 468, 470, 470, 474, 475, 479, 481, 484, 485, 492, 492, 498, 506, 507, 508, 508, 513, 516, 519, 519, 530, 531, 558, 597, 598, 599, 601, 606, 609, 646, 651, 690, 692, 701, 702, 750, 750, 784, 792, 793, 798, 1614, 1614, 1617, 1620, 1650, 1651, 1709, 1710, 2189, 2190, 2204, 2205, 2211, 2213, 2214, 2220, 2222, 2223, 2253, 2253, 3423, 3423, 3448, 3448, 3458, 3465, 3493, 3516, 3603, 3608, 3613, 3615, 3744, 3745, 3745, 3745], "highest_longitudinal_frequency_at_gamma_cm-1": 3752, "frequencies_at_zone_boundary_cm-1": {"q = (0, 0, 1/2)": [32, 32, 36, 36, 65, 65, 71, 71, 76, 76, 84, 84, 94, 94, 114, 114, 121, 121, 134, 134, 136, 136, 138, 138, 141, 141, 150, 150, 158, 158, 161, 161, 178, 178, 179, 179, 186, 186, 199, 199, 213, 213, 218, 218, 227, 227, 229, 229, 250, 250, 256, 256, 264, 264, 305, 305, 316, 316, 346, 346, 352, 352, 359, 359, 362, 362, 391, 391, 399, 399, 411, 411, 421, 421, 463, 463, 463, 463, 468, 468, 472, 472, 473, 473, 483, 483, 488, 488, 489, 489, 504, 504, 507, 507, 514, 514, 514, 514, 519, 519, 549, 549, 598, 598, 600, 600, 608, 608, 649, 649, 692, 692, 701, 701, 750, 750, 789, 789, 798, 798, 1614, 1614, 1619, 1619, 1651, 1651, 1709, 1709, 2190, 2190, 2205, 2205, 2212, 2212, 2221, 2221, 2223, 2223, 2253, 2253, 3423, 3423, 3448, 3448, 3462, 3462, 3520, 3520, 3605, 3605, 3614, 3614, 3745, 3745, 3745, 3745], "q = (1, 0, 0) ≡ (0, 1, 0)": [37, 47, 56, 59, 61, 66, 69, 75, 76, 81, 98, 100, 102, 118, 118, 121, 123, 124, 129, 133, 133, 136, 138, 139, 140, 143, 148, 149, 152, 159, 161, 165, 166, 177, 182, 186, 187, 187, 190, 191, 191, 195, 208, 220, 223, 227, 234, 240, 240, 246, 251, 252, 260, 261, 292, 309, 321, 327, 345, 353, 354, 360, 360, 361, 363, 364, 393, 394, 400, 403, 408, 417, 417, 426, 460, 463, 463, 467, 467, 468, 473, 474, 474, 478, 480, 482, 482, 488, 489, 495, 495, 503, 505, 508, 509, 513, 516, 519, 524, 527, 527, 555, 598, 599, 600, 606, 608, 608, 644, 651, 689, 690, 694, 700, 761, 778, 780, 788, 797, 797, 1612, 1612, 1621, 1623, 1650, 1651, 1709, 1710, 2191, 2194, 2207, 2211, 2213, 2214, 2215, 2220, 2221, 2222, 2253, 2253, 3423, 3423, 3448, 3448, 3459, 3468, 3495, 3498, 3602, 3611, 3611, 3619, 3746, 3746, 3747, 3748], "q = (1/2, 1/2, 0)": [44, 56, 59, 62, 63, 76, 80, 84, 90, 92, 92, 100, 106, 108, 108, 117, 120, 128, 128, 131, 132, 134, 138, 142, 142, 147, 147, 155, 158, 159, 163, 165, 166, 171, 173, 174, 185, 188, 191, 196, 198, 206, 210, 211, 216, 217, 218, 233, 237, 241, 242, 260, 263, 268, 296, 301, 327, 333, 348, 349, 354, 357, 365, 365, 366, 375, 391, 392, 401, 401, 406, 416, 416, 424, 460, 462, 464, 467, 469, 471, 472, 474, 476, 480, 480, 480, 481, 487, 488, 494, 495, 503, 506, 510, 511, 515, 517, 518, 519, 528, 541, 571, 595, 599, 601, 604, 605, 606, 657, 671, 683, 686, 699, 709, 757, 763, 787, 788, 794, 796, 1613, 1613, 1618, 1621, 1654, 1656, 1707, 1708, 2190, 2192, 2205, 2206, 2212, 2214, 2214, 2222, 2222, 2231, 2253, 2253, 3433, 3435, 3448, 3448, 3455, 3457, 3497, 3498, 3605, 3606, 3613, 3614, 3744, 3744, 3746, 3747], "q = (1, 0, 1/2) ≡ (0, 1, 1/2)": [45, 45, 57, 57, 61, 61, 76, 76, 82, 82, 106, 106, 107, 107, 114, 114, 122, 122, 128, 128, 133, 133, 136, 136, 142, 142, 146, 146, 162, 162, 163, 163, 170, 170, 180, 180, 185, 185, 192, 192, 208, 208, 216, 216, 217, 217, 237, 237, 244, 244, 250, 250, 257, 257, 303, 303, 324, 324, 349, 349, 358, 358, 361, 361, 362, 362, 393, 393, 401, 401, 410, 410, 423, 423, 462, 462, 465, 465, 468, 468, 474, 474, 476, 476, 480, 480, 484, 484, 492, 492, 501, 501, 508, 508, 512, 512, 514, 514, 521, 521, 546, 546, 599, 599, 602, 602, 607, 607, 648, 648, 692, 692, 694, 694, 769, 769, 784, 784, 797, 797, 1612, 1612, 1622, 1622, 1651, 1651, 1710, 1710, 2192, 2192, 2209, 2209, 2212, 2212, 2219, 2219, 2221, 2221, 2253, 2253, 3424, 3424, 3448, 3448, 3463, 3463, 3497, 3497, 3604, 3604, 3617, 3617, 3746, 3746, 3747, 3747], "q = (1/2, 1/2, 1/2)": [54, 54, 62, 62, 70, 70, 86, 86, 91, 91, 93, 93, 101, 101, 115, 115, 124, 124, 126, 126, 136, 136, 140, 140, 144, 144, 152, 152, 156, 156, 163, 163, 168, 168, 178, 178, 190, 190, 192, 192, 197, 197, 209, 209, 223, 223, 225, 225, 235, 235, 249, 249, 268, 268, 298, 298, 329, 329, 350, 350, 355, 355, 365, 365, 371, 371, 391, 391, 401, 401, 409, 409, 422, 422, 462, 462, 464, 464, 470, 470, 473, 473, 478, 478, 479, 479, 484, 484, 491, 491, 500, 500, 509, 509, 512, 512, 518, 518, 523, 523, 554, 554, 598, 598, 602, 602, 606, 606, 665, 665, 684, 684, 705, 705, 759, 759, 789, 789, 794, 794, 1613, 1613, 1620, 1620, 1655, 1655, 1707, 1707, 2191, 2191, 2205, 2205, 2213, 2213, 2216, 2216, 2229, 2229, 2253, 2253, 3434, 3434, 3448, 3448, 3455, 3455, 3499, 3499, 3605, 3605, 3614, 3614, 3744, 3744, 3746, 3746]}, "dispersion_cm-1": {"(ζ, 0, 0)": {"ζ = 0": [0, 0, 0, 47, 52, 54, 72, 74, 76, 82, 87, 95, 104, 113, 115, 118, 124, "…", 3613, 3615, 3745, 3745, 3745, 3745], "ζ = 1/2*": [51, 59, 61, 64, 64, 76, 82, 83, 85, 85, 94, 101, 105, 105, 107, "…", 3615, 3745, 3745, 3746, 3746], "ζ = 1": [37, 47, 56, 59, 61, 66, 69, 75, 76, 81, 98, 100, 102, 118, 118, "…", 3619, 3746, 3747, 3747, 3748]}, "(0, ζ, 0)": {"ζ = 0": [0, 0, 0, 47, 52, 54, 72, 74, 76, 81, 87, 95, 104, 113, 115, 118, 124, "…", 3613, 3615, 3745, 3745, 3745, 3752], "ζ = 1/2*": [31, 35, 51, 57, 63, 66, 66, 76, 76, 81, 85, 87, 104, 109, 116, "…", 3617, 3745, 3745, 3746, 3750], "ζ = 1": [37, 47, 56, 59, 61, 66, 69, 75, 76, 81, 98, 100, 102, 118, 118, "…", 3619, 3746, 3747, 3747, 3748]}, "(0, 0, ζ)": {"ζ = 0": [0, 0, 0, 47, 52, 55, 72, 74, 76, 81, 87, 95, 104, 113, 115, 118, 124, "…", 3613, 3615, 3745, 3745, 3745, 3745], "ζ = 1/4*": [16, 20, 31, 43, 52, 59, 72, 74, 76, 82, 85, 90, 97, 106, 114, "…", 3615, 3745, 3745, 3745, 3745], "ζ = 1/2": [32, 32, 36, 36, 65, 65, 71, 71, 76, 76, 84, 84, 94, 94, 114, 114, 121, 121, 134, 134, 136, 136, 138, 138, 141, 141, 150, 150, 158, 158, "…", 3520, 3520, 3605, 3605, 3614, 3614, 3745, 3745, 3745, 3745]}}, "density_of_states": {"bin_width_cm-1": 200, "percent_of_modes": [26, 18, 23, 10, 0, 0, 0, 0, 5, 0, 1, 6, 0, 0, 0, 0, 0, 5, 5]}, "mean_frequency_cm-1": 889, "mean_frequency_by_element_cm-1": {"Dy": 134, "Co": 357, "C": 746, "O": 380, "N": 557, "H": 1662}, "debye_temperature_of_the_mean_frequency_K": 1706, "widest_gap_cm-1": 1170, "branch_groups": [{"branches": 54, "range_cm-1": [0, 270], "kinetic_energy_percent": {"N": 37, "O": 30, "C": 12, "Dy": 11}}, {"branches": 4, "range_cm-1": [292, 333], "kinetic_energy_percent": {"O": 43, "H": 43}}, {"branches": 8, "range_cm-1": [342, 375], "kinetic_energy_percent": {"C": 45, "N": 28, "H": 23}}, {"branches": 8, "range_cm-1": [390, 426], "kinetic_energy_percent": {"H": 51, "O": 43}}, {"branches": 28, "range_cm-1": [459, 571], "kinetic_energy_percent": {"C": 58, "N": 26, "H": 14}}, {"branches": 6, "range_cm-1": [595, 609], "kinetic_energy_percent": {"C": 44, "Co": 42, "N": 12}}, {"branches": 2, "range_cm-1": [644, 673], "kinetic_energy_percent": {"H": 92}}, {"branches": 4, "range_cm-1": [682, 722], "kinetic_energy_percent": {"H": 95}}, {"branches": 6, "range_cm-1": [750, 798], "kinetic_energy_percent": {"H": 95}}, {"branches": 4, "range_cm-1": [1612, 1623], "kinetic_energy_percent": {"H": 93}}, {"branches": 2, "range_cm-1": [1650, 1657], "kinetic_energy_percent": {"H": 93}}, {"branches": 2, "range_cm-1": [1707, 1710], "kinetic_energy_percent": {"H": 93}}, {"branches": 10, "range_cm-1": [2189, 2231], "kinetic_energy_percent": {"C": 56, "N": 44}}, {"branches": 2, "range_cm-1": [2253, 2253], "kinetic_energy_percent": {"C": 56, "N": 44}}, {"branches": 2, "range_cm-1": [3423, 3439], "kinetic_energy_percent": {"H": 96}}, {"branches": 2, "range_cm-1": [3447, 3449], "kinetic_energy_percent": {"H": 92}}, {"branches": 2, "range_cm-1": [3455, 3468], "kinetic_energy_percent": {"H": 96}}, {"branches": 2, "range_cm-1": [3493, 3523], "kinetic_energy_percent": {"H": 93}}, {"branches": 4, "range_cm-1": [3602, 3619], "kinetic_energy_percent": {"H": 95}}, {"branches": 4, "range_cm-1": [3744, 3752], "kinetic_energy_percent": {"H": 93}}], "zero_point_energy_meV_per_atom": 165.4, "vibrational_free_energy_meV_per_atom": {"50 K": 165, "100 K": 164, "200 K": 156, "298 K": 142, "600 K": 72, "1000 K": -66}, "vibrational_entropy_J_per_K_mol_atoms": {"50 K": 1.4, "100 K": 4.5, "200 K": 10.8, "298 K": 16.1, "600 K": 27.8, "1000 K": 37.9}, "isochoric_heat_capacity_J_per_K_mol_atoms": {"50 K": 2.8, "100 K": 6.5, "200 K": 11.8, "298 K": 14.8, "600 K": 18.5, "1000 K": 20.8}, "isochoric_specific_heat_at_298_K_J_per_g_K": 0.856, "mean_on_site_force_constant_N_per_m": {"Dy": 254, "Co": 625, "C": 758, "O": 580, "N": 665, "H": 273}, "rms_displacement_along_one_axis_at_298_K_Å": {"Dy": 0.091, "Co": 0.09, "C": 0.115, "O": 0.164, "N": 0.149, "H": 0.223}, "rms_displacement_along_one_axis_at_0_K_Å": {"Dy": 0.034, "Co": 0.039, "C": 0.064, "O": 0.081, "N": 0.076, "H": 0.158}, "rms_displacement_by_axis_at_298_K_Å": {"Dy": {"a": 0.09, "b": 0.097, "c": 0.087}, "Co": {"a": 0.089, "b": 0.091, "c": 0.089}, "C": {"a": 0.116, "b": 0.119, "c": 0.111}, "O": {"a": 0.162, "b": 0.182, "c": 0.144}, "N": {"a": 0.151, "b": 0.16, "c": 0.137}, "H": {"a": 0.258, "b": 0.22, "c": 0.187}}}, "ground_state": {"method": "r²SCAN+rVV10", "program": "our DFT code", "energy_above_hull_meV_per_atom": 204, "magnetic_order_without_4f_moments": "none"}, "notes_on_the_results": {"notes": ["The zone's boundary is listed only where a wave doubles the cell. The softest mode there has 29% of its kinetic energy on Dy, 28% on N, 18% on O and 15% on C, and moves the atoms mostly along a."]}, "run_times": {"this_property": ["Our DFT code, r²SCAN+rVV10 single point, 201 runs: from 15 s (52 atoms, 24 k-points) to 58 s (104 atoms, 12 k-points) on 16 vCPUs (AMD EPYC), summing to 1.8 h.", "Our DFT code, r²SCAN DFPT permittivity and Born charges with their ground state (52 atoms, 16 k-points): 2.3 min on 16 vCPUs (AMD EPYC).", "phonopy, phonon spectrum and thermal properties from given force constants (52 atoms): 13 s on 4 vCPUs (AMD EPYC).", "phonopy, phonon density of states from given force constants (52 atoms): 5 s on 4 vCPUs (AMD EPYC).", "phonopy, phonon dispersion from given force constants (52 atoms): 3 s on 4 vCPUs (AMD EPYC).", "Together these used 29 vCPU-hours."]}}